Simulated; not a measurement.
{"formula": "LiSbO3", "space_group": "Pnna", "property": "lattice thermal conductivity", "of": {"temperature_K": 300}, "method": {"name": "the phonons' Boltzmann equation with three-phonon, four-phonon and isotope scattering, and wave-like tunnelling between branches, on forces from r²SCAN", "program": "The DFT code, phono3py 4.13 and FourPhonon 1.3, with our own scripts for the force constants", "known_error": "In our test of r²SCAN near 300 K on 44 crystals that are bonded in three dimensions, it lay typically 13% above single crystals' measured values and 50% above polycrystals', and one in ten was off by a factor of 2."}, "notes": ["The conductivity is a mean over directions, for the perfect lattice as it is at 0 K, whether or not that survives to this temperature.", "The force constants were fitted to the forces in 70 randomly displaced supercells, with Born charges found by perturbation theory with r²SCAN.", "The strongest bonds set the cubic forces' share, which says little of a loosely held atom.", "The carriers' medians are weighted by the heat that each mode carries, and that of the free path needn't be the product of the other two. These medians follow whichever modes still carry the heat, so more scattering can raise them.", "Branches are counted from the lowest at each wavevector.", "The phonons' mesh has 315 wavevectors, and a listed mode's share of the heat is that of all its equivalent wavevectors together. The modes nearest Γ also stand for the longer waves that the mesh misses, so their shares, and those of the lowest frequencies, depend on the mesh.", "Tunnelling between branches is in the conductivity, and is left out of the shares of the heat and of the medians.", "An element's sites are numbered in the order in which the structure lists them.", "Wavevectors q are in the reciprocal axes of the conventional cell.", "The values leave out spin–orbit coupling.", "The remaining notes are on the crystal's structure and ground state.", "The gap in r²SCAN is typically 20 to 30% too narrow, by our tests."], "values": {"conductivity_W_per_m_K": 5.1, "conductivity_by_axis_W_per_m_K": {"a": 5.0, "b": 4.3, "c": 6.1}, "isotopically_pure_conductivity_W_per_m_K": 5.2, "conductivity_in_100_nm_grains_W_per_m_K": 3.7, "conductivity_by_axis_within_one_100_nm_grain_W_per_m_K": {"a": 3.9, "b": 3.1, "c": 4.0}, "frequency_below_which_heat_is_carried_in_100_nm_grains_cm-1": {"50%": 81, "90%": 267}, "percent_of_heat_by_the_lowest_three_branches_in_100_nm_grains": 64, "lattice_thermal_diffusivity_mm2_per_s": 1.8, "isochoric_heat_capacity_MJ_per_m3_K": 2.79, "heat_carriers": {"median_free_path_nm": 31, "median_speed_km_per_s": 3.3, "median_lifetime_ps": 8.0, "percent_of_heat_capacity_that_carries_half_the_heat": 0.65}, "frequency_below_which_heat_is_carried_cm-1": {"50%": 66, "90%": 196}, "percent_of_heat_by_frequency_cm-1": {"0 to 50": 33, "50 to 100": 42, "100 to 150": 13, "150 to 200": 3, "200 to 250": 2, "250 to 300": 2, "300 to 350": 1, "over 350": 5}, "percent_of_heat_by_branch": {"1": 26, "2": 30, "3": 18, "4": 5, "5": 7, "6": 1, "7 to 60": 12}, "modes_that_carry_the_most_heat": [{"branch": 2, "at": "q = (0, 0, 1/5)", "equivalent_wavevectors": 2, "frequency_cm-1": 32, "speed_km_per_s": 3.9, "lifetime_ps": 65, "percent_of_heat": 4.5}, {"branch": 2, "at": "q = (0, 1/9, 0)", "equivalent_wavevectors": 2, "frequency_cm-1": 30, "speed_km_per_s": 3.9, "lifetime_ps": 58, "percent_of_heat": 3.8}, {"branch": 1, "at": "q = (0, 0, 1/5)", "equivalent_wavevectors": 2, "frequency_cm-1": 31, "speed_km_per_s": 3.9, "lifetime_ps": 51, "percent_of_heat": 3.6}, {"branch": 3, "at": "q = (0, 0, 1/5)", "equivalent_wavevectors": 2, "frequency_cm-1": 51, "speed_km_per_s": 6.4, "lifetime_ps": 19, "percent_of_heat": 3.5}, {"branch": 1, "at": "q = (0, 1/9, 1/5)", "equivalent_wavevectors": 4, "frequency_cm-1": 34, "speed_km_per_s": 3.1, "lifetime_ps": 42, "percent_of_heat": 3.1}, {"branch": 2, "at": "q = (1/7, 1/9, 1/5)", "equivalent_wavevectors": 8, "frequency_cm-1": 57, "speed_km_per_s": 3.6, "lifetime_ps": 16, "percent_of_heat": 3.1}, {"branch": 2, "at": "q = (1/7, 0, 0)", "equivalent_wavevectors": 2, "frequency_cm-1": 35, "speed_km_per_s": 3.7, "lifetime_ps": 32, "percent_of_heat": 2.4}, {"branch": 1, "at": "q = (1/7, 1/9, 0)", "equivalent_wavevectors": 4, "frequency_cm-1": 42, "speed_km_per_s": 3.5, "lifetime_ps": 24, "percent_of_heat": 2.4}], "heat_capacity_weighted_anharmonic_linewidth_percent_of_frequency": 3.6, "that_linewidth_without_four_phonon_scattering_percent": 2.3, "cubic_forces_at_classical_thermal_displacements_percent_of_harmonic": 14, "four_phonon_percent_of_heat_carrying_phonons_scattering": 14, "tunnelling_percent_of_conductivity": 10}, "structure": {"cell": {"a": 5.197, "b": 4.892, "c": 8.522}, "sites": [["Li", "4c", 0.25, 0, 0.1919], ["Sb", "4c", 0.25, 0, 0.5948], ["O", "4d", 0.5915, 0.25, 0.25], ["O", "8e", 0.0752, 0.2071, 0.4192]], "relaxed_in": "r²SCAN", "starting_structure": "a measured one from the Crystallography Open Database"}, "ground_state": {"method": "r²SCAN", "program": "dft", "energy_above_hull_meV_per_atom": 0, "magnetic_order": "none"}, "notes_on_the_results": {"notes": ["The conductivity would be 18% higher without four-phonon scattering, and unchanged in the relaxation-time approximation.", "Our own correction for the longest sound waves, which phono3py's mesh samples poorly, gives 16% of the conductivity.", "The grains' walls are taken to scatter every phonon. The conductivity in grains includes 0.49 W/(m K) of tunnelling, which was calculated again with the walls' scattering added to the modes' widths. The values by axis within one grain include tunnelling.", "Tunnelling isn't calculated again for the mean values without four-phonon scattering and with one isotope of each element, but is held at 0.49 W/(m K).", "By the fitted force constants, the lowest optical mode at Γ is 86 cm⁻¹, moving the atoms mostly along b, with 52% of its kinetic energy on Sb and 47% on O (29% on O1 and 19% on O2); and the lowest mode of the waves that double the cell, at q = (0, 0, 1/2), is 70 cm⁻¹, with 68% of its kinetic energy on Sb and 31% on O (19% on O2 and 12% on O1). A mode can be low because its atoms are heavy, so these shares needn't show which atom is held most loosely.", "A separate calculation of its harmonic spectrum, by frozen waves, found no imaginary mode at its own wavevectors."]}, "run_times": {"this_property": ["Drawing of randomly displaced supercells: 3 s on 4 vCPUs (AMD EPYC).", "r²SCAN single point, 72 runs: from 6 s (80 atoms, 6 k-points) to 24 s (100 atoms, 2×2×2 k-mesh) on 16 vCPUs (AMD EPYC), summing to 16 min.", "r²SCAN single point, 2 runs (60 atoms, 6 k-points): 16 to 18 s each on 4 vCPUs (AMD EPYC).", "r²SCAN DFPT permittivity and Born charges with their ground state (20 atoms, 48 k-points, further k-points of its own for the field's response): 13 s on 16 vCPUs (AMD EPYC).", "phono3py and FourPhonon, phonon Boltzmann transport with three-phonon scattering and randomly sampled four-phonon processes, after a fit of force constants to given forces (20 atoms, 315 three-phonon q-points): 4.9 min on 16 vCPUs (Intel Xeon).", "Together these used 5.6 vCPU-hours."]}}